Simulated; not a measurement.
{"formula": "BiZn2O2(PO4)", "space_group": "Pnma", "property": "barrier to an ion's migration", "of": {"ion": "Zn", "charge": 2, "mechanism": "vacancy", "path": "the easiest"}, "method": {"name": "r²SCAN in a supercell, on paths from nudged elastic bands in the learned potential PET-MAD", "program": "The DFT code, with UPET 0.3.1 and ASE 3.30 for the paths", "known_error": "For doubly charged ions in crystals without moments we have compared only four barriers with measurements, which plain r²SCAN missed by 0.1 to 0.3 eV, three of them too low."}, "notes": ["The barrier is the least energy, above the lowest form of one isolated vacancy, at which the hops that were found join into an endless path. The energy to make the vacancy, its binding to other defects, and zero-point motion are left out.", "The supercell has 80 atoms and repeats every 9.4 Å, with the crystal's lattice held. The vacancy is made by removing Zn²⁺, against a uniform background charge, so no polaron goes with it.", "The potential's own figures and the size corrections come from structures that the learned potential PET-MAD relaxed and DFT didn't. The potential was trained on r²SCAN, and has no notion of charge.", "Each energy has its own size correction, for the strain between the defect and its periodic copies, which the potential finds in a cell of 320 atoms. By a sum over point charges, the charge's interaction with its copies makes the barrier too high by about 0.4 eV divided by the static permittivity, which wasn't calculated.", "An element's sites are numbered in the order in which the structure lists them.", "The search follows a limited number of forms and hops, and can miss a lower path.", "Fixed settings of the search for hops, unless a run says otherwise: BFGS relaxes the defect's forms to 0.015 eV/Å or for 150 steps, whichever comes first. Each hop is first relaxed halfway along, in up to 5 of the roomiest ways past the atoms in between. Only hops that may bear on a barrier, and a few more, get a band, by one of those ways. Another way gets one only if its middle lies below that band's top, so a lower way can be missed. A band starts with 5 to 9 images between its ends, and has springs of 1 eV/Å² and the improved tangent. FIRE moves it to 0.3 eV/Å or for 25 steps, and then, with its top image climbing and looser limits for the others, to 0.04 eV/Å or for 80 steps. A band that passes a resting place is split there. A top image that hasn't settled is then moved on its own, by BFGS. A hop is given up if its ends relax to other places, if over 0.12 eV/Å is left on its top image, or if an atom jumps over 2.2 Å between images. In a larger cell BFGS relaxes each form and saddle to 0.01 eV/Å or for 110 steps, with a saddle kept from moving along its unstable mode, or along its band if none is found. It counts as lost there if its fastest atom's distance to one of its 4 nearest neighbours changes by over 0.3 Å. Any band still running 120 minutes into the search is stopped, and so is any relaxation at 180 minutes.", "Fixed settings of the denser bands in PET-MAD: up to 12 hops that still have no saddle, and may decide the easiest path or the barrier that was asked for, get such bands from two starts, and keep the lower. Those have 7 to 35 images between their ends, whatever number the run has set, and springs of 5 eV/Å². FIRE moves them whole for up to 250 steps, and only then do their top images climb, by BFGS. They are given up 220 minutes into the search, and in this potential the search's other two limits on time are 180 minutes longer than usual.", "Fixed settings of DFT's correction of a hop: it takes up to 10 quasi-Newton steps, which start from the potential's force constants and move no atom over 0.2 Å. They end once the next is predicted to change the energy by under 0.02 eV, or 0.06 after the last that is allowed, and that change is added. A saddle whose first forces reach 0.15 eV/Å (rms) is also tested by a step off it, if any step is left.", "The values leave out spin–orbit coupling.", "The remaining notes are on the crystal's structure and ground state.", "With spin–orbit coupling a gap in r²SCAN is usually too narrow, so it needn't be nearer the real one than the gap without."], "caution": "The crystal's structure or ground state is in some doubt; see the notes after the results.", "structure": {"cell": {"a": 11.909, "b": 5.282, "c": 7.805}, "sites": [["Bi", "4c", 0.0994, 0.25, 0.0137], ["Zn", "4c", 0.3983, 0.25, 0.1938], ["Zn", "4c", 0.4083, 0.25, 0.7996], ["P", "4c", 0.1984, 0.25, 0.4744], ["O", "4c", 0.2449, 0.25, 0.2907], ["O", "4c", 0.293, 0.25, 0.6062], ["O", "8d", 0.0057, 0.5027, 0.8277], ["O", "8d", 0.1259, 0.0067, 0.494]], "relaxed_in": "r²SCAN", "starting_structure": "a calculated one from the Materials Project"}, "values": {"barrier_eV": 1.14, "path_crosses_the_crystal": "along b", "hops_calculated_in_DFT": [{"between": "Zn2 and Zn1", "length_Å": 3.5, "saddle_above_the_lowest_form_eV": 1.14}], "neighbours_of_the_moving_ion": {"at_the_limiting_saddle": "3 O at 1.80 to 1.91 Å", "nearest_other_atom_there": "P at 2.99 Å", "nearest_O_there_had_they_not_moved": "1.45 to 1.96 Å", "nearest_O_when_it_is_on_its_lattice_site": "5 at 1.98 to 2.09 Å"}, "size_correction_in_the_barrier_eV": 0.12, "by_the_learned_potential_alone": {"barrier_eV": 1.01, "energies_along_the_limiting_hop_without_size_correction_eV": [0.0, 0.18, 0.49, 0.86, 0.89, 0.5, 0.36, 0.43, 0.46, 0.45, 0.45], "limiting_hop_bows_by_Å": 0.5}}, "ground_state": {"method": "r²SCAN", "program": "dft", "energy_above_hull_meV_per_atom": 11, "magnetic_order": "none"}, "notes_on_the_results": {"notes": ["As the potential relaxes it, without DFT, the vacancy is lowest at Zn2. It is 0.51 eV higher at Zn1.", "In the potential, and before any correction for the cell's size, the limiting hop has a resting place on the way, 0.53 eV below the saddle.", "On the potential's vacancy and saddle, r²SCAN found forces of 0.09 eV/Å (rms). Relaxing them in r²SCAN moved atoms by up to 0.19 Å. That took 1 step for the vacancy and 1 step for the saddle.", "Of 15 candidate hops, the potential has a finished band for 7. With no correction for the cell's size, it has the limiting hop's top at 0.89 eV. The lowest hops that this calculation left to the potential are one from Zn2 to Zn1, of 3.08 Å along c, with its top at 1.26 eV; one from Zn2 to Zn2, of 4.64 Å, at 2.17 eV; one from Zn2 to Zn1, of 4.58 Å, at 2.63 eV. Those with no finished band include one from Zn2 to Zn1, of 6.11 Å, whose roughly relaxed middle lies at 3.10 eV.", "Joining hops into one network in all three directions takes 2.65 eV without a size correction, by a calculation that rests partly on structures which only the potential relaxed.", "In the supercell the potential has 0.89 eV for the saddle that limits its own easiest path, and on the same structures, with no atom moved, a second potential, PET-OMat, has 1.07 eV.", "The remaining notes are on the crystal's structure and ground state.", "The ground state's band edges weren't searched for again with spin–orbit coupling, so its gap with that may be too wide.", "Without spin–orbit coupling, a wide gap in r²SCAN of an oxide of Bi is typically within about 10% of the measured edge of absorption."]}, "run_times": {"this_property": ["The learned potential PET-MAD, relaxations and nudged elastic bands for a vacancy's hops, then single points of the smaller cell in PET-OMat (79 atoms, at least 7 paths, minima and saddles relaxed again with 319 atoms): 51 min on 16 vCPUs (AMD EPYC).", "The learned potential PET-MAD, finite-difference Hessian to precondition DFT's steps, 2 runs (79 atoms): 87 to 94 s each on 4 vCPUs (AMD EPYC).", "r²SCAN single point, 4 runs (79 atoms, 1 k-point, charged cell): 20 to 24 s each on 4 vCPUs (AMD EPYC), summing to 86 s.", "Together these used 14 vCPU-hours."]}}